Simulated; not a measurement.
{"formula": "RaSr2CoO5", "space_group": "I4/mcm", "property": "orbital make-up of the electronic states", "method": {"name": "r²SCAN+U (U = 2.3 eV on Co), with Löwdin's projections of the states", "program": "our DFT code", "known_error": "In our tests on eleven compounds of Cr to Ni, VASP's U, which acts on other orbitals than our DFT code's, gave the d states 1 to 9 points more of the valence edge, in one made the lowest empty state another band's, and moved the d states' centre up by up to 0.4 eV and the anion's p down by up to 0.6 in the five where those were compared, while another choice of orbitals often changes a share by 10 to 60% of itself."}, "notes": ["Our DFT code projects the states on free atoms' orbitals, made orthogonal by Löwdin's method, and our own script averages over energy, so counts and shares are approximate.", "A shell's centre is the mean energy of the middle 80% of its filled states, over all its element's atoms, and its marks are the means around their 10% and 90% points. Its count includes its share of the bonds, so a formally empty shell has one too.", "What a shell has below the lowest energy that is counted, as in the 2s bands of N, O and F, is left out, so its count can be short.", "Energies are from the valence-band top, and states are counted down to −12 eV. A shell may have gaps between its marks, so its centre is a mean and needn't be a level. Weight in a distant band can pull a mark far out, and the centre too.", "The U lowers the filled states of the shell that it acts on and raises the empty ones, so these figures depend on its size.", "The shares of the highest filled and the lowest empty state are means over any states that are degenerate with them. Those within 0.3 eV can differ, since a flatter band nearby can outweigh that state.", "The rest of the states lies in shells that aren't named, such as most elements' outer s, or in no orbital, as between the atoms. Most metals' empty p shells aren't projected on, so their neighbours' counts and shares take in part of that weight.", "The empty d shells of Ra and Sr are projected on for the shares, and not for the counts.", "The d shells of Ra and Sr are wide enough to take in part of the neighbours' states, so their weight in the filled states can be too high.", "The values leave out spin–orbit coupling.", "The remaining notes are on the crystal's structure and ground state.", "Nearly all the compounds of Ra from which the hull is built are copies of like elements' compounds, so a missing competing phase is likelier than usual.", "In our tests on oxides, the gap in r²SCAN with a U missed measured ones by 0.5 eV on average, and was about as often too wide as too narrow.", "r²SCAN+U can choose the wrong magnetic order, or give one to a crystal that really has none."], "caution": "The crystal's structure or ground state is in some doubt; see the notes after the results.", "structure": {"cell": {"a": 7.063, "c": 11.398}, "sites": [["Ra", "4a", 0, 0, 0.25], ["Sr", "8h", 0.1782, 0.6782, 0], ["Co", "4b", 0, 0.5, 0.25], ["O", "4c", 0, 0, 0], ["O", "16l", 0.1374, 0.6374, 0.3515]], "relaxed_in": "r²SCAN+U (U = 2.3 eV on Co)", "starting_structure": "a guess, made by putting other elements into another crystal's structure, with its cell estimated from like compounds, by learned potentials and a fit to DFT's volumes"}, "values": {"filled_shells": {"Co 3d": {"electrons_per_atom": 6.7, "centre_eV": -5.97, "lower_mark_eV": -7.5, "upper_mark_eV": -2.2}, "O 2p": {"electrons_per_atom": 5.2, "centre_eV": -2.58, "lower_mark_eV": -4.8, "upper_mark_eV": -0.7}}, "shares_within_0.3_eV_of_the_valence_band_top_percent": {"O 2p": 87, "Sr 4d": 3, "Ra 6d": 1, "Co 3d": 1, "the rest": 7}, "shares_within_0.3_eV_of_the_conduction_band_bottom_percent": {"Co 3d": 59, "O 2p": 37, "Sr 4d": 2, "Ra 6d": 1, "the rest": 1}, "shares_of_the_highest_filled_state_percent": {"O 2p": 90, "Co 3d": 2, "Sr 4d": 1, "the rest": 7}, "shares_of_the_lowest_empty_state_percent": {"Co 3d": 67, "O 2p": 29, "Sr 4d": 3, "Ra 6d": 1, "the rest": 1}}, "ground_state": {"method": "r²SCAN+U", "program": "our DFT code", "energy_above_hull_meV_per_atom": 0, "magnetic_order": "antiferromagnetic"}, "notes_on_the_results": {"notes": ["The remaining notes are on the crystal's structure and ground state.", "The electrons with a U may settle in several states, and this is the lowest that a search found in this cell."]}, "run_times": {"this_property": ["Our DFT code, r²SCAN+U single point with density of states, 2 runs (36 atoms, 48 k-points, 320-point k-mesh for the density of states, spin-polarised): 2.5 to 2.7 min each on 16 vCPUs (Intel Xeon).", "Of these, the runs added for the analysis of the shells (methods run: r²SCAN+U) used 43 vCPU-minutes.", "Of these, the runs added for the analysis of the band edges (methods run: r²SCAN+U) used 40 vCPU-minutes.", "A calculation may also rest on runs that weren't added for it."]}}